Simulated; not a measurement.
{"formula": "Sr2InSi2", "space_group": "Cmmm", "property": "orbital make-up of the electronic states", "method": {"name": "r²SCAN, with Löwdin's projections of the states", "program": "our DFT code", "known_error": "In our tests on 61 crystals, our DFT code and VASP agreed within 0.05 eV on a centre and 1 point on a share nine times in ten, but another choice of orbitals often changes a share by 10 to 60% of itself, and typically moves a centre by 0.1 eV, or by 0.3 for an early metal's d and 0.7 for a metal's p."}, "notes": ["Our DFT code projects the states on free atoms' orbitals, made orthogonal by Löwdin's method, and our own script averages over energy, so counts and shares are approximate.", "A shell's centre is the mean energy of the middle 80% of its filled states, over all its element's atoms, and its marks are the means around their 10% and 90% points. Its count includes its share of the bonds, so a formally empty shell has one too.", "Energies are from the Fermi level, and states are counted down to −17 eV. A shell may have gaps between its marks, so its centre is a mean and needn't be a level. Weight in a distant band can pull a mark far out, and the centre too.", "Densities of states are of both spins, and are converged to about 5%, except beside narrow peaks and in dips. Those at the Fermi level are averaged over about 0.1 eV, so beside a steep edge they take in its tail.", "The rest of the states lies in shells that aren't named, such as most elements' outer s, or in no orbital, as between the atoms. Most metals' empty p shells aren't projected on, so their neighbours' counts and shares take in part of that weight.", "The empty d shell of Sr is projected on for the shares, and not for the counts.", "The d shell of Sr is wide enough to take in part of the neighbours' states, so its weight at the Fermi level can be too high.", "These states are calculated without spin–orbit coupling, which would split In 5p."], "structure": {"cell": {"a": 3.92, "b": 15.062, "c": 4.634}, "sites": [["Sr", "4i", 0, 0.1307, 0], ["In", "2c", 0.5, 0, 0.5], ["Si", "4j", 0, 0.2954, 0.5]], "relaxed_in": "r²SCAN", "starting_structure": "a calculated one from the Alexandria database"}, "values": {"filled_shells": {"In 5s": {"electrons_per_atom": 1.6, "centre_eV": -4.99, "lower_mark_eV": -6.7, "upper_mark_eV": -1.7}, "In 5p": {"electrons_per_atom": 2.4, "centre_eV": -1.56, "lower_mark_eV": -4.8, "upper_mark_eV": -0.4}, "Si 3p": {"electrons_per_atom": 3.3, "centre_eV": -2.79, "lower_mark_eV": -6.7, "upper_mark_eV": -0.7}}, "states_at_the_fermi_level_per_eV_per_atom": 0.4, "mean_states_per_eV_per_atom_in_ranges_from_the_fermi_level": {"−1.5 to 0 eV": 0.52, "−0.3 to 0 eV": 0.41, "0 to 0.3 eV": 0.39, "0 to 1.5 eV": 0.41}, "shares_at_the_fermi_level_percent": {"Sr 4d": 37, "Si 3p": 28, "In 5p": 23, "In 5s": 4, "the rest": 7}, "states_at_the_fermi_level_per_eV_per_atom_of_its_element": {"Sr 4d": 0.37, "In 5s": 0.085, "In 5p": 0.45, "Si 3p": 0.28}}, "ground_state": {"method": "r²SCAN", "program": "our DFT code", "energy_above_hull_meV_per_atom": 49, "magnetic_order": "none"}, "notes_on_the_results": {"notes": ["Within 1.5 eV of the Fermi level the density of states, per eV and atom and averaged over about 0.1 eV, is highest (0.65) at −1.05 eV. Within 1.5 eV of the Fermi level it is lowest (0.36) at +0.65 eV."]}, "run_times": {"this_property": ["Our DFT code, r²SCAN single point with density of states, 2 runs (5 atoms, 648 k-points, 4,046-point k-mesh for the density of states): 18 to 22 s each on 16 vCPUs (AMD EPYC).", "Of these, the runs added for the analysis of the shells (methods run: r²SCAN) used 5.9 vCPU-minutes.", "Of these, the runs added for the analysis of the Fermi level (methods run: r²SCAN) used 4.8 vCPU-minutes.", "A calculation may also rest on runs that weren't added for it."]}}